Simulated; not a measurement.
{"formula": "BaAg2", "space_group": "P6/mmm", "property": "electric field gradients and quadrupole couplings", "method": {"name": "r²SCAN", "program": "dft", "known_error": "In our tests on 74 crystals, 83 quadrupole couplings of various elements lay typically 10% from the measured ones, and within 25% four times in five, though small ones can be far off."}, "notes": ["The gradients are for atoms at rest. Vzz is the tensor's principal value of largest size. A coupling is the size of eQVzz/h, for the isotope's tabulated quadrupole moment Q (Stone, IAEA, INDC(NDS)-0833, 2021)."], "caution": "Some of these results are doubtful; see the notes after them.", "values": {"sites": {"Ba": {"Vzz_1e21_V_per_m2": -0.32, "asymmetry": 0.0, "Vzz_axis": "along c", "isotope": "137Ba", "quadrupole_coupling_size_MHz": 1.81, "highest_NQR_line_MHz": 0.907}, "Ag": {"Vzz_1e21_V_per_m2": 8.61, "asymmetry": 0.0}}}, "structure": {"cell": {"a": 4.859, "c": 4.363}, "sites": [["Ba", "1a", 0, 0, 0], ["Ag", "2d", "1/3", "2/3", 0.5]], "relaxed_in": "r²SCAN", "starting_structure": "a calculated one from the Alexandria database"}, "ground_state": {"method": "r²SCAN", "program": "dft", "energy_above_hull_meV_per_atom": 0, "magnetic_order": "none"}, "notes_on_the_results": {"notes": ["At Ba, a coarser mesh of k-points changes the gradient by 18%.", "At Ag, a coarser mesh of k-points may change the gradient by up to a quarter, or by 0.04 × 10²¹ V/m² where it is small."]}, "run_times": {"this_property": ["r²SCAN single point with electric field gradients (3 atoms, 13,754 k-points): 10 s on 16 vCPUs (AMD EPYC).", "r²SCAN single point with electric field gradients (3 atoms, 5,491 k-points): 11 s on 4 vCPUs (AMD EPYC).", "Together these used 3.4 vCPU-minutes."]}}